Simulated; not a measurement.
{"formula": "Ba3ZnPtO6", "space_group": "R-3c", "property": "point defect", "of": {"defect": "Pt on Zn's site"}, "method": {"name": "HSE06 supercell at one k-point, with the atoms held where r²SCAN left them after a search in PBEsol, and corrected for its size", "program": "VASP 6.6.1, with our DFT code for the band gap and the permittivities, and pydefect 0.10.1 for the correction"}, "notes": ["Charges from +4 to −2 were calculated, in a supercell of 66 atoms whose images lie 10.1 Å apart. There, at one mean-value k-point, away from Γ, VASP relaxed 22 defect structures with PBEsol, and then, with r²SCAN, the best at each charge that the defect held. A relaxation stops, often at its first step in the second functional, once it is predicted to gain under 4 meV more in the first or 8 meV in the second, and that gain is counted. One that runs out of steps may have up to 50 meV left. The size correction (after Kumagai and Oba) uses a static permittivity of 15.1 to 15.2 by axis.", "Where Pt has a partly filled d or f shell, its levels are less sure, since its structures and spins come from semilocal functionals, and a hybrid too can misplace such a shell.", "Only the nearest neighbours are listed, so longer bonds may be left out.", "The remaining notes are on the crystal's structure and ground state.", "In our tests on compounds of Rh, Ir, Pd, Pt or Au with oxygen or a halogen, the gap in r²SCAN was typically 30 to 50% narrower than HSE06's, which may itself be too wide.", "With spin–orbit coupling a gap in r²SCAN is usually too narrow, so it needn't be nearer the real one than the gap without."], "caution": "Some of these results are doubtful; see the notes after them.", "values": {"host_band_gap_eV": 4.31, "stable_charges": [2, 0, -2], "further_charges_may_be_stable": true, "transition_levels": [{"charges": "+2/0", "above_valence_band_eV": 0.49, "below_conduction_band_eV": 3.83}, {"charges": "0/-2", "above_valence_band_eV": 3.11, "below_conduction_band_eV": 1.2}]}, "structure": {"cell": {"a": 10.118, "c": 11.49}, "sites": [["Ba", "18e", 0.3621, 0, 0.25], ["Zn", "6a", 0, 0, 0.25], ["Pt", "6b", 0, 0, 0], ["O", "36f", 0.0161, 0.1619, 0.3856]], "relaxed_in": "r²SCAN", "starting_structure": "a guess, made by putting other elements into another crystal's structure, and relaxing or resizing it with learned potentials"}, "ground_state": {"method": "r²SCAN", "program": "our DFT code", "energy_above_hull_meV_per_atom": 0, "magnetic_order": "none"}, "notes_on_the_results": {"notes": ["VASP then ran HSE06 on five of the defect's structures and on the perfect cell, with the atoms held. Those are the states that were stable in r²SCAN or might become so, with any other spin that lay lowest in PBEsol but that neither of the two could hold, and the hybrid hasn't tested any other charge. The valence-band top is the perfect cell's highest level, moved by r²SCAN's step from its k-point to the true top, and the gap of 4.3 eV is HSE06's by our DFT code. These values leave out spin–orbit coupling, which narrows the ground state's gap by 0.10 eV.", "As the Fermi level rises through the gap, the defect's charge goes from +2 to 0, then −2. (+2/0) lies 0.49 eV above the valence-band top and 3.83 eV below the conduction-band bottom. It takes more than one electron at once, but there the charge +1 lies 0.01 eV higher, so near that a negative U isn't shown. (0/−2) lies 3.11 eV above the valence-band top and 1.20 eV below the conduction-band bottom. It takes more than one electron at once, but there the charge −1 lies 0.00 eV higher, so near that a negative U isn't shown.", "Counting from the valence-band top, the study from r²SCAN's energies, in the same gap, has (+2/+1) at 0.47 eV; (+1/0) at 0.91 eV; (0/−1) at 3.15 eV; (−1/−2) at 3.19 eV.", "At a charge of +2, it has 6 O at 2.11 Å, where Zn had 6 O at 2.21 Å. At a charge of 0, it has 4 O at 2.06 Å, where Zn had 6 O at 2.21 Å (of which 2 O are now 3.05 Å away), and lies 0.8 Å off the site. At a charge of −2, it has 4 O at 2.04 to 2.10 Å, where Zn had 6 O at 2.21 Å (of which 2 O are now 3.09 to 3.18 Å away), and lies 0.9 Å off the site, and 2 O atoms have moved 0.6 to 0.7 Å off their sites.", "In the study in r²SCAN, the last electron at a charge of −2 is bound hardly more deeply, if at all, than one that traps itself in the perfect crystal, which gains 1.22 eV with its self-interaction avoided. So it may belong or pass to the host, and that charge may not be stable. In such a compound of Pt, HSE06's gap may be too wide as well as too narrow, and the levels' depths err with it."], "on_the_method": {"known_error": "This sort of defect wasn't checked systematically, but donors' levels deeper than 0.1 eV were 0.3 eV from measured ones on average, and anion vacancies' 0.5 eV."}}, "run_times": {"this_property": ["Our DFT code, r²SCAN single point (22 atoms, 32 k-points): 15 s on 4 vCPUs (Intel Xeon).", "Our DFT code, HSE06 single point with band energies (22 atoms, 3×3×3 k-mesh, bands at 1 k-point): 57 s on 16 vCPUs (Intel Xeon).", "Our DFT code, r²SCAN single point with band energies (22 atoms, 54 k-points, bands at 4 k-points): 23 s on 4 vCPUs (Intel Xeon).", "Our DFT code, r²SCAN DFPT Γ-point phonons, permittivity and Born charges with their ground state (22 atoms, 32 k-points, further k-points of its own for the field's response): 36 s on 16 vCPUs (AMD EPYC).", "pydefect, finite-size charge corrections, 26 runs: 2 to 3 s each on 4 vCPUs, summing to 64 s.", "Its runs, timed or not, include those on the perfect crystal, and the semilocal search for the defect's structures."]}}